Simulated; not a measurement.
{"formula": "Ti2Ir2BiAs", "space_group": "Pm", "property": "point defect", "of": {"defect": "As vacancy", "site": ["As", "1b", 0.6203, 0.5, 0.39]}, "method": {"name": "DD-RSH-CAM supercell at one k-point, with the atoms held where r²SCAN left them after a search in PBEsol, and corrected for its size", "program": "Our DFT code for the hybrid's energies, with VASP 6.6.1 for the search and the defect's orbitals, our DFT code for the band gap and the permittivities, and pydefect 0.10.1 for the correction", "known_error": "This sort of defect wasn't checked systematically, but donors' levels deeper than 0.1 eV were 0.4 eV from measured ones on average, and anion vacancies' 0.2 eV. Those checks against measurement, and any on this hybrid's levels in the notes, took its energies from VASP, and weren't repeated with our DFT code's, which are used here."}, "notes": ["Each charge's spin was chosen at a k-point that splits degenerate levels, and in PBEsol unless another came close there, so a higher one may be the true one.", "The remaining notes are on the crystal's structure and ground state.", "With spin–orbit coupling a gap in r²SCAN is usually too narrow, so it needn't be nearer the real one than the gap without."], "caution": "Some of these results are doubtful; see the notes after them.", "values": {"host_band_gap_eV": 1.02, "stable_charges": null, "transition_levels": [{"charges": "+1/0", "above_valence_band_eV": 0.32, "below_conduction_band_eV": 0.7}, {"charges": "0/-1", "above_valence_band_eV": 0.43, "below_conduction_band_eV": 0.59}, {"charges": "-1/-2", "above_valence_band_eV": null, "below_conduction_band_eV": null}, {"charges": "-2/-3", "above_valence_band_eV": null, "below_conduction_band_eV": null}]}, "structure": {"cell": {"a": 10.539, "b": 4.289, "c": 10.606, "beta": 109.55}, "sites": [["Ti", "1a", 0, 0, 0], ["Ti", "1a", 0.2403, 0, 0.7553], ["Ti", "1a", 0.489, 0, 0.5099], ["Ti", "1a", 0.748, 0, 0.2739], ["Ti", "1b", 0.1194, 0.5, 0.3985], ["Ti", "1b", 0.3729, 0.5, 0.1353], ["Ti", "1b", 0.6128, 0.5, 0.8787], ["Ti", "1b", 0.8736, 0.5, 0.635], ["Ir", "1a", 0.0018, 0, 0.7563], ["Ir", "1a", 0.238, 0, 0.5174], ["Ir", "1a", 0.5071, 0, 0.2729], ["Ir", "1a", 0.7437, 0, 0.0078], ["Ir", "1b", 0.1239, 0.5, 0.1172], ["Ir", "1b", 0.3595, 0.5, 0.8732], ["Ir", "1b", 0.604, 0.5, 0.6242], ["Ir", "1b", 0.8728, 0.5, 0.4009], ["Bi", "1a", 0.2441, 0, 0.2622], ["Bi", "1a", 0.4926, 0, 0.0118], ["Bi", "1a", 0.7433, 0, 0.7555], ["Bi", "1b", 0.8746, 0.5, 0.1407], ["As", "1a", 0.9938, 0, 0.5134], ["As", "1b", 0.1202, 0.5, 0.8783], ["As", "1b", 0.3651, 0.5, 0.6342], ["As", "1b", 0.6203, 0.5, 0.39]], "relaxed_in": "r²SCAN", "starting_structure": "a calculated one from the Open Quantum Materials Database"}, "ground_state": {"method": "r²SCAN", "program": "our DFT code", "energy_above_hull_meV_per_atom": 69, "magnetic_order": "none"}, "notes_on_the_results": {"notes": ["Charges from +3 to −3 were calculated, in a supercell of 72 atoms whose images lie 10.5 Å apart. There, at one mean-value k-point, away from Γ, VASP relaxed 19 defect structures with PBEsol, and then, with r²SCAN, the best at each charge that the defect held. A relaxation stops, often at its first step in the second functional, once it is predicted to gain under 4 meV more in the first or 8 meV in the second, and that gain is counted. One that runs out of steps may have up to 50 meV left. The size correction (after Kumagai and Oba) uses a static permittivity of 27. Of three sites it is on the one that is lowest at a charge of +1, by 0.11 and 0.15 eV in PBEsol. Its other charges were started only there, and on another site its levels may differ. Of the four sites that As has, only three were calculated.", "VASP then ran DD-RSH-CAM on five of the defect's structures and on the perfect cell, with the atoms held. Those are the states that were stable in r²SCAN or might become so, and the hybrid hasn't tested any other charge. The valence-band top is the perfect cell's highest level, moved by r²SCAN's step from its k-point to the true top, and the gap of 1.0 eV is DD-RSH-CAM's by our DFT code. These values leave out spin–orbit coupling, which narrows the ground state's gap by 0.12 eV. DD-RSH-CAM's share of exact exchange falls from 100% at short range to 5% at long range, which is the inverse of the crystal's electronic permittivity, and is half way between at 0.3 Å. Where a band edge is made of d levels whose shell isn't full, DD-RSH-CAM's gap can be far too wide: by 1 to 3 eV in the monoxides from MnO to NiO (Liu et al., 2020, J. Phys.: Condens. Matter 32, 015502). In our tests it is 0.7 eV too wide in TiO₂, whose shell is empty, and in LiCoO₂, whose cobalt has no moment, it is 6.5 eV where HSE06 gives 4.2. Our DFT code then ran each of VASP's DD-RSH-CAM supercells again, with its own PAW files, starting from VASP's spins, and sought no other spin. The hybrid's energies and forces, the potentials for its size corrections and the perfect cell's levels are all our DFT code's. VASP's runs give only the shapes and heights of the defect's orbitals, which decide whether a state counts, and the atoms' shares of the spin.", "The level (+1/0) lies 0.32 eV above the valence-band top and 0.70 eV below the conduction-band bottom. (0/−1) lies 0.43 eV above the valence-band top and 0.59 eV below the conduction-band bottom.", "At a charge of +1, its 4 nearest Ir (at first 2.55 to 2.62 Å away) move about 0.05 Å outwards, and its 6 nearest Ti (at first 3.01 to 3.06 Å away) move about 0.05 Å outwards. At a charge of 0, with one unpaired electron and 66% of the atoms' spin on three Ti, its 4 nearest Ir (at first 2.55 to 2.62 Å away) move about 0.05 Å outwards, and its 6 nearest Ti (at first 3.01 to 3.06 Å away) move about 0.05 Å outwards. At a charge of −1, with two unpaired electrons and 58% of the atoms' spin on three Ti, its 4 nearest Ir (at first 2.55 to 2.62 Å away) move about 0.05 Å outwards, and its 6 nearest Ti (at first 3.01 to 3.06 Å away) move by under 0.05 Å on average. At a charge of −2, with one unpaired electron and 55% of the atoms' spin on three Ti, its 4 nearest Ir (at first 2.55 to 2.62 Å away) move about 0.05 Å outwards, and its 6 nearest Ti (at first 3.01 to 3.06 Å away) move by under 0.05 Å on average. At a charge of −3, its 4 nearest Ir (at first 2.55 to 2.62 Å away) move about 0.05 Å outwards, and its 6 nearest Ti (at first 3.01 to 3.06 Å away) move by up to 0.1 Å outwards and 0.2 Å inwards.", "The study in r²SCAN has these doubts, which the hybrid hasn't tested. A separate search, for the crystal's doping limits, found this defect lower at a charge of −2, −3 and −4, though perhaps on another site. So a stable charge or a level may be missing or wrong here.", "In r²SCAN another spin lay about as low at a charge of −2 and −3. The hybrid wasn't run with that spin, so such a charge may be more stable than it seems here.", "The charges 0 and −2 are stable by 0.07 eV at most, which is within this method's error, so they may not all be stable.", "Separate calculations, on this crystal or similar ones, suggest that, at a charge of −2 or −3, the vacancy may have a lower structure than this search found, in which an atom of another element has left its own site for the empty one. So the values that this is estimated to change most aren't given, and others may be off by some tenths of an eV. The other values and notes are for the structures that were found, which may persist behind a barrier that wasn't calculated.", "At some charges this defect may have a lower structure than the one that is described here, on this site or another. So the values that this is likeliest to change aren't given, and the others are for the structures that were found.", "The remaining notes are on the crystal's structure and ground state.", "The ground state's band edges weren't searched for again with spin–orbit coupling, so its gap with that may be too wide.", "Spin–orbit coupling narrows the gap in r²SCAN little, if at all. In our tests on such compounds of Pb, Bi or Po, that gap was typically 20 to 30% narrower than HSE06's, which may itself be too wide."]}, "run_times": {"this_property": ["Our DFT code, r²SCAN DFPT permittivity and Born charges with their ground state (24 atoms, 63 k-points, 250-point k-mesh for the density and further k-points of its own for the field's response): 6.8 min on 16 vCPUs (AMD EPYC).", "Our DFT code, RPA@r²SCAN dielectric matrix at one q-point with its ground state (24 atoms, 2 k-points, 1,885 empty bands, 150 eV screening cutoff): 2.1 min on 16 vCPUs (Intel Xeon).", "Our DFT code, DD-RSH-CAM single point (24 atoms, 48 k-points): 16 min on 32 vCPUs (AMD EPYC).", "Our DFT code, DD-RSH-CAM's screened stand-in single point with band energies (24 atoms, 48 k-points, bands at 1 k-point): 12 min on 32 vCPUs (AMD EPYC).", "Our DFT code, r²SCAN single point (24 atoms, 24 k-points): 58 s on 4 vCPUs (Intel Xeon).", "Our DFT code, HSE06 single point with band energies (24 atoms, 48 k-points, bands at 1 k-point): 7.2 min on 32 vCPUs (Intel Xeon).", "Our DFT code, r²SCAN single point with band energies (24 atoms, 48 k-points, bands at 4 k-points): 12 s on 16 vCPUs (AMD EPYC).", "Our DFT code, r²SCAN DFPT Γ-point phonons, permittivity and Born charges with their ground state (24 atoms, 63 k-points, 250-point k-mesh for the density and further k-points of its own for the field's response): 12 min on 16 vCPUs (AMD EPYC).", "pydefect, finite-size charge corrections, 31 runs: 1 to 4 s each on 4 vCPUs, summing to 80 s.", "Our DFT code, DD-RSH-CAM single point of a supercell, 6 runs (1 k-point): from 2.5 min (72 atoms) to 9.8 min (71 atoms, spin-polarised) on 4 vCPUs (Intel Xeon), summing to 35 min.", "Its runs, timed or not, include those on the perfect crystal, and the semilocal search for the defect's structures."]}}